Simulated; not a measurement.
{"formula": "BaZn2(BO3)2", "space_group": "P2_12_12_1", "property": "Pockels effect", "method": {"name": "r²SCAN perturbation theory for χ⁽²⁾, the Raman tensors, the Born charges and the vibrations at Γ, in a clamped cell at 0 K and at low optical frequency", "program": "The DFT code, with our own scripts for combining those by Veithen, Gonze and Ghosez's formula", "known_error": "In our tests on ten bulk crystals with gaps over 1.5 eV in r²SCAN, a main entry was typically 16% from the measured one and 0.6 to 1.3 times it, but three or four times off against films of AlN and GaN, and other entries were rougher."}, "notes": ["r is in Voigt's notation, with x, y and z along a, b and c. Symmetry gives the entries that aren't listed, and all change sign in the inverted crystal.", "Each largest value is over all polarisations of the light and directions of the field. The field's sense, which isn't given, is the one that makes r positive, and its parts' signs follow that.", "A field E changes the refractive index n by −n³rE/2.", "r²SCAN can make the gap of an oxide of Zn far too narrow and the electrons' response too large, as in our tests it made ZnO's d₃₃ three times what Zu et al. (arXiv:2304.14532) measured.", "The remaining notes are on the crystal's structure and ground state.", "The gap in r²SCAN is typically 20 to 30% too narrow, by our tests."], "values": {"largest_r_pm_per_V": 1.74, "largest_n3r_pm_per_V": 9.18, "largest_n3r_over_the_permittivity_along_the_field_pm_per_V": 0.65, "of_the_largest_r": {"light_polarised": "at θ = 45° from z and φ = 90° from x", "field": "along a", "electrons_part_pm_per_V": -0.13, "ions_part_pm_per_V": 1.87, "clamped_permittivity_along_the_field": 14.2, "vibrations_that_give_most": [{"frequency_cm-1": 65, "part_pm_per_V": 1.88, "kinetic_energy": "43% on O, 37% on Ba and 16% on Zn"}]}, "r_pm_per_V": {"r41": 1.74, "r63": 0.19, "r52": -0.05}, "electrons_parts_pm_per_V": {"r41": -0.13, "r63": -0.13, "r52": -0.12}, "ions_parts_pm_per_V": {"r41": 1.87, "r63": 0.32, "r52": 0.07}, "refractive_indices_for_light_polarised": {"along a": 1.768, "along b": 1.718, "along c": 1.764}}, "structure": {"cell": {"a": 4.922, "b": 9.307, "c": 12.131}, "sites": [["Ba", "4a", 0.0306, 0.1047, 0.271], ["Zn", "4a", 0.0473, 0.1302, 0.6052], ["Zn", "4a", 0.0497, 0.3417, 0.0314], ["B", "4a", 0.0303, 0.166, 0.8337], ["B", "4a", 0.0598, 0.4105, 0.5067], ["O", "4a", 0.0372, 0.8342, 0.9054], ["O", "4a", 0.0867, 0.9386, 0.0861], ["O", "4a", 0.0997, 0.5932, 0.748], ["O", "4a", 0.1219, 0.7495, 0.5926], ["O", "4a", 0.1692, 0.5394, 0.0128], ["O", "4a", 0.1922, 0.8335, 0.3425]], "relaxed_in": "r²SCAN", "starting_structure": "a measured one from the Crystallography Open Database"}, "ground_state": {"method": "r²SCAN", "program": "dft", "energy_above_hull_meV_per_atom": 5, "magnetic_order": "none"}, "notes_on_the_results": {"notes": ["The electrons' response keeps r²SCAN's own gap, which is about 4.0 eV on its k-mesh, though a mesh can miss the band edges. The cell is clamped, as above its acoustic resonances, so the part that a piezoelectric strain adds is left out.", "An assumed error of 0.06 eV/Å² in the force constants could change the largest r by about 0.28 pm/V.", "The product n³r is largest for about the same light and field as r.", "The ratio of n³r to the clamped permittivity along the field is largest for about the same light and field as r."]}, "run_times": {"this_property": ["r²SCAN DFPT Raman tensors and χ⁽²⁾ with their ground state (44 atoms, 6 k-points, 48-point k-mesh for the density and further k-points of its own for the field's response): 4.2 min on 16 vCPUs (AMD EPYC).", "r²SCAN DFPT Γ-point phonons, permittivity and Born charges with their ground state (44 atoms, 16 k-points, further k-points of its own for the field's response): 2.5 min on 16 vCPUs (AMD EPYC).", "Together these used 1.8 vCPU-hours."]}}